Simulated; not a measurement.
{"formula": "Sc6Pd5Bi", "space_group": "Immm", "property": "plasma frequency and Fermi velocity", "method": {"name": "r²SCAN", "program": "The DFT code and BoltzTraP2 26.3.1", "known_error": "In our tests on 28 metals, its plasma frequencies missed the measured ones by 13% in the median and were mostly too high, most of all in the magnets Fe and FeSn, at 1.7 and 2.6 times the measured."}, "notes": ["The sums over the Fermi surface are at 300 K, without spin–orbit coupling. The plasma frequency is Drude's, unscreened. All electrons are taken to have one mean free path λ, which isn't calculated. Correlations that make electrons heavier are left out."], "caution": "Some of these results are doubtful; see the notes after them.", "structure": {"cell": {"a": 4.732, "b": 6.757, "c": 14.27}, "sites": [["Sc", "4g", 0, 0.2309, 0], ["Sc", "8l", 0, 0.2594, 0.3257], ["Pd", "2b", 0, 0.5, 0.5], ["Pd", "4i", 0, 0, 0.1632], ["Pd", "4j", 0.5, 0, 0.3314], ["Bi", "2c", 0.5, 0.5, 0]], "relaxed_in": "r²SCAN", "starting_structure": "a calculated one from the Alexandria database"}, "values": {"plasma_frequency_eV": 3.78, "rms_fermi_velocity_1e5_m_per_s": 4.51, "resistivity_times_mean_free_path_1e-16_ohm_m2": 16.5, "lowest_plasma_frequency_eV": 3.39, "highest_plasma_frequency_eV": 4.41, "resistivity_times_mean_free_path_along_best_axis_1e-16_ohm_m2": 12.7, "resistivity_times_mean_free_path_along_worst_axis_1e-16_ohm_m2": 19.7}, "ground_state": {"method": "r²SCAN", "program": "dft", "energy_above_hull_meV_per_atom": 76, "magnetic_order": "none"}, "notes_on_the_results": {"notes": ["The plasma frequency is 4.41 eV along b, 3.47 along c and 3.39 along a, with a root mean square of 3.78. On their own k-mesh, these sums have 0.51 states per eV and atom at the Fermi level.", "The resistivity times λ is 12.7 × 10⁻¹⁶ Ω m² along b, 19.0 along c and 19.7 along a, with a harmonic mean of 16.5.", "A check of the slopes at some points suggests that the interpolation makes the plasma frequency about 4% too low."]}, "run_times": {"this_property": ["r²SCAN single point with band energies, 22 runs (12 atoms, 192 k-points): from 7 s (bands at 65 k-points) to 83 s (bands at 935 k-points) on 16 vCPUs, summing to 16 min.", "BoltzTraP2, band interpolation and Boltzmann transport, 5 runs (12 atoms, 8 bands): from 5 s (65 irreducible k-points) to 64 s (2,800 irreducible k-points) on 4 vCPUs (AMD EPYC), summing to 92 s.", "BoltzTraP2, band interpolation and Boltzmann transport (12 atoms, 8 bands, 8,410 irreducible k-points): 3.8 min on 32 vCPUs (AMD EPYC).", "Together these used 6.5 vCPU-hours."]}}